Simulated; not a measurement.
{"formula": "MgMnO2", "space_group": "P2_1/m", "property": "band gap", "method": {"name": "HSE06, without phonons or spin–orbit coupling", "program": "dft", "known_error": "In our tests on eight chalcogenides of divalent manganese, HSE06 missed the measured gap by 0.3 eV on average, and was about 1 eV too narrow in the one oxide."}, "notes": ["Whether the gap is direct is judged in the zone of the magnetic cell, which is twice as large as the crystal's primitive cell and folds its bands.", "Excitations within a partly filled d shell can absorb light far below this gap.", "The remaining notes are on the crystal's structure and ground state.", "A non-collinear magnetic order, of which none was calculated, may be lower.", "r²SCAN+U can choose the wrong magnetic order, or give one to a crystal that really has none."], "caution": "The crystal's structure or ground state is in some doubt; see the notes after the results.", "structure": {"cell": {"a": 7.499, "b": 3.045, "c": 7.55, "beta": 109.65}, "sites": [["Mg", "2e", 0.0622, 0.25, 0.1827], ["Mg", "2e", 0.3106, 0.25, 0.9401], ["Mn", "2e", 0.5604, 0.25, 0.6908], ["Mn", "2e", 0.8156, 0.25, 0.4352], ["O", "2e", 0.0617, 0.25, 0.7018], ["O", "2e", 0.3053, 0.25, 0.4302], ["O", "2e", 0.5647, 0.25, 0.1749], ["O", "2e", 0.8171, 0.25, 0.9419]], "relaxed_in": "r²SCAN+U (U = 1.7 eV on Mn)", "starting_structure": "a calculated one from the Materials Project"}, "values": {"band_gap_eV": 3.69, "gap_type": "indirect", "least_direct_gap_eV": 3.76, "sizes_of_the_largest_moments_within_atomic_spheres_μB": {"Mn": 4.23}}, "ground_state": {"method": "r²SCAN+U", "program": "dft", "energy_above_hull_meV_per_atom": 19, "band_gap_eV": 2.84, "magnetic_order": "antiferromagnetic"}, "notes_on_the_results": {"notes": ["The remaining notes are on the crystal's structure and ground state.", "In its magnetic order, a distortion shifts atoms by up to 0.03 Å, which is averaged out in the structure that is given."]}, "run_times": {"this_property": ["HSE06 single point with band energies (32 atoms, 24 k-points, bands at 6 k-points, spin-polarised): 4.5 min on 16 vCPUs (Intel Xeon)."]}}